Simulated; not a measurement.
{"formula": "Sr2HfO4", "space_group": "I4/mmm", "property": "electric field gradients and quadrupole couplings", "method": {"name": "r²SCAN", "program": "dft", "known_error": "In our tests on 74 crystals, 83 quadrupole couplings of various elements lay typically 10% from the measured ones, and within 25% four times in five, though small ones can be far off."}, "notes": ["The gradients are for atoms at rest. Vzz is the tensor's principal value of largest size. A coupling is the size of eQVzz/h, for the isotope's tabulated quadrupole moment Q (Stone, IAEA, INDC(NDS)-0833, 2021). A site's number counts its element's sites in the structure's order.", "Spin–orbit coupling is left out, which can move the gradients at and beside Hf. In our tests it moved some heavy elements' by next to nothing, and Bi's in Bi₂Se₃ by over half.", "The remaining notes are on the crystal's structure and ground state.", "The gap in r²SCAN is typically 20 to 30% too narrow, by our tests."], "caution": "The crystal's structure or ground state is in some doubt; see the notes after the results.", "values": {"sites": {"Sr": {"Vzz_1e21_V_per_m2": -7.21, "asymmetry": 0.0, "isotope": "87Sr", "quadrupole_coupling_size_MHz": 53.1, "highest_NQR_line_MHz": 8.86}, "Hf": {"Vzz_1e21_V_per_m2": 3.07, "asymmetry": 0.0, "isotope": "177Hf", "quadrupole_coupling_size_MHz": 250, "highest_NQR_line_MHz": 53.6}, "O1": {"Vzz_1e21_V_per_m2": -1.43, "asymmetry": 0.76, "Vzz_axis": "at right angles to c (towards a neighbouring Hf)", "isotope": "17O", "quadrupole_coupling_size_MHz": 0.885, "highest_NQR_line_MHz": 0.244}, "O2": {"Vzz_1e21_V_per_m2": -2.73, "asymmetry": 0.0, "Vzz_axis": "along c (towards a neighbouring Hf)", "isotope": "17O", "quadrupole_coupling_size_MHz": 1.69, "highest_NQR_line_MHz": 0.508}}}, "structure": {"cell": {"a": 4.09, "c": 12.745}, "sites": [["Sr", "4e", 0, 0, 0.3526], ["Hf", "2a", 0, 0, 0], ["O", "4c", 0, 0.5, 0], ["O", "4e", 0, 0, 0.1643]], "relaxed_in": "r²SCAN", "starting_structure": "a calculated one from the Materials Project"}, "ground_state": {"method": "r²SCAN", "program": "dft", "energy_above_hull_meV_per_atom": 25, "magnetic_order": "none"}, "notes_on_the_results": {"notes": ["By Löwdin's projections, O1's p orbital along the axis of Vzz holds 1.67 electrons, and the two across it 1.67 each on average; O2's p orbital along the axis of Vzz holds 1.69 electrons, and the two across it 1.66 each on average. These counts move charge from anions to cations, so they compare only between sites with like neighbours, and to about 0.03 electron. In our tests an imbalance of under 0.2 electron followed the gradient poorly.", "The remaining notes are on the crystal's structure and ground state.", "Another structure of this formula, one from the Materials Project in space group P4_2/ncm, lies 13 meV per atom below the crystal."]}, "run_times": {"this_property": ["r²SCAN single point with electric field gradients (7 atoms, 400 k-points): 5 s on 4 vCPUs (AMD EPYC).", "r²SCAN single point (7 atoms, 400 k-points): 8 s on 4 vCPUs (AMD EPYC).", "Together these used 52 vCPU-seconds."]}}